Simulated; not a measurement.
{"material": "amorphous SiO₂/largely crystalline HfO₂ with an oxide layer of 75% Lu and 25% Nb", "family": "dipole layers between amorphous silica and largely crystalline hafnia", "design": {"dopant": "Lu", "codopant": "Nb", "share": 25}, "added_cations_1e14_per_cm2": {"Lu": 5.44, "Nb": 1.81}, "method": "Learned potentials made this structure. NEP89 quenched the two films, and PET-MAD relaxed them, and then, with every mass set to 25 u, melted the middle of the stack at 5000 K, held it at 3200 K for 4.5 ps, cooled it to 1400 K in 9 ps and then to 100 K, and relaxed it. r²SCAN at 500 eV (PAW, Γ point, dipole correction) then relaxed it for up to 12 steps, towards 0.12 eV/Å. Atoms tagged 0 stayed where the potentials put them, and those tagged 2 moved as one body. The undoped stacks' and crystalline oxides' values were calculated beforehand in the DFT code, with the same PAW files. A threshold shift is the vacuum step of a blank, which is the same stack with a layer of HfO₂, less this stack's.", "check_against_measurements": "This method missed its check: for six elements, differences between mean shifts were 0.32 V off, where 0.25 was allowed and predicting no change gives 0.44. That supports a large change's direction, and not its size. The other quantities are unchecked. No measured shift was compared for Lu. No measured shift was compared for Nb.", "limits": "There is no silicon channel, gate metal or fixed charge, and the layer was put at the interface by hand. The potentials have no explicit long-range electrostatics. PET-MAD's energies favour large dipoles more than r²SCAN's do, so it probably exaggerates differences between layers. The slab's free faces can set its gap. The melt's height is fixed by an assumed volume for each oxide, which the added thickness mostly repeats.", "note": "This is one small glass. Its step scatters from glass to glass by 0.6 to 1.2 V, depending on the layer, so only the mean of many is a prediction. A state's shares are as the DFT code divides it among the atoms, and another division would give other shares.", "zero_of_the_shifts": "The blank only adds HfO₂ to HfO₂, which should shift nothing, yet its vacuum step lies 0.26 ± 0.05 V from that of the stack with no layer, for an unknown cause. So the zero of these shifts is unsure by about that much, and those from the blank were mostly more negative than the measured ones. This layer's mean shift is negative from the blank and positive from the stack with no layer, so the calculation doesn't show which way it moves a threshold.", "threshold_shift_of_all_cells_V": {"mean": -0.088, "standard_error": 0.078, "cells": 126, "mean_from_the_stack_with_no_layer": 0.186}, "r2SCAN": {"vacuum_step_hafnia_less_silica_eV": -0.656, "slab_gap_eV": 3.667, "highest_filled_state_shares": {"O": 0.95, "Si": 0.0, "Hf": 0.04, "Lu": 0.0, "Nb": 0.0}, "lowest_empty_state_shares": {"O": 0.33, "Si": 0.02, "Hf": 0.02, "Lu": 0.02, "Nb": 0.61}, "threshold_shift_V": -0.312, "largest_force_left_eV_per_angstrom": 0.114, "dopants": {"Lu": {"effective_coordination_number": 4.79, "oxygen_bond_angstrom": 2.187, "share_of_its_oxygens_on_Si": 0.46, "share_of_its_oxygens_on_Hf": 0.5}, "Nb": {"effective_coordination_number": 4.5, "oxygen_bond_angstrom": 1.931, "share_of_its_oxygens_on_Si": 0.45, "share_of_its_oxygens_on_Hf": 0.45}}, "Si_O_Si_bridges": 40, "oxygens_on_one_Si": 16, "O_O_bonds": 0}, "structure_from_the_learned_potentials": {"cell_angstrom": [10.5, 10.5, 29.0], "elements": "O O O Si O O Si O O Si Si Si O O Si Si O Si O Si O Si Si Si O O Si O Si O O O Si Si O O Si O O Si O O Si O O O O O O O O O O Si O Si Si O O Si O O O O O O O O Si O O O O Hf Hf O O O O O O O O Hf Hf O O Hf O O O Hf O O O O Hf Hf O O O O Hf O Hf O O O Hf O Hf Hf O O O O O Hf Hf Hf O O O Hf Hf O O Hf O Hf O O O Hf O Hf O O O O Hf O Hf O Lu Lu O O Nb O Lu Lu O O O O O Lu O Nb O O Lu O O O", "tags": "0110111100111100010000100000110111010111101111010000110011100111100010102121122122212112121111111122221112222122121112211221221112222211211222111111111111111111111111", "positions_angstrom": [[9.99, 1.163, 5.211], [4.338, 1.136, 13.759], [1.164, 1.712, 16.496], [6.334, 0.602, 7.001], [0.512, 5.613, 9.579], [6.954, 7.735, 11.936], [5.542, 4.595, 13.153], [1.213, 9.112, 11.365], [8.33, 4.993, 7.704], [7.31, 4.896, 8.968], [0.012, 1.657, 9.104], [4.207, 8.895, 9.548], [10.407, 8.498, 9.167], [7.143, 4.344, 13.43], [10.016, 8.405, 7.592], [2.273, 7.023, 6.821], [2.165, 5.665, 5.923], [7.82, 9.085, 12.153], [5.89, 4.426, 8.288], [10.462, 2.546, 6.001], [2.137, 4.033, 7.993], [7.879, 7.685, 5.778], [3.536, 2.463, 13.26], [8.198, 4.75, 6.087], [9.816, 9.944, 7.091], [5.176, 10.099, 6.449], [4.969, 8.501, 6.671], [7.59, 0.715, 5.983], [4.391, 0.785, 15.389], [9.337, 8.52, 12.164], [8.616, 7.689, 7.216], [3.012, 10.443, 15.557], [7.859, 4.264, 14.885], [0.39, 8.5, 12.621], [2.608, 6.528, 8.346], [8.222, 4.363, 10.182], [9.007, 10.452, 5.766], [0.659, 4.254, 12.27], [2.618, 2.241, 11.856], [7.526, 0.71, 9.767], [4.648, 7.816, 10.689], [3.49, 7.952, 6.227], [5.931, 6.874, 11.005], [7.594, 10.048, 10.888], [9.019, 1.27, 9.529], [10.276, 0.294, 18.412], [8.546, 9.016, 5.014], [9.522, 4.237, 14.477], [6.987, 0.029, 8.366], [0.841, 7.789, 6.871], [8.214, 6.169, 5.244], [1.482, 3.083, 5.64], [4.473, 10.436, 9.992], [1.598, 3.431, 11.242], [6.249, 7.796, 5.933], [5.566, 3.624, 6.889], [1.98, 5.217, 9.101], [6.726, 6.314, 9.696], [1.006, 0.394, 9.324], [2.477, 4.132, 6.408], [10.492, 2.224, 7.583], [6.552, 1.898, 10.221], [2.666, 4.4, 10.403], [2.61, 8.886, 9.213], [4.784, 3.251, 12.459], [5.664, 2.043, 7.201], [4.088, 3.887, 6.26], [4.992, 8.235, 8.26], [1.18, 9.347, 9.776], [6.736, 4.058, 5.84], [0.602, 2.753, 10.16], [9.41, 3.754, 5.657], [3.517, 0.31, 21.972], [8.803, 0.357, 19.816], [2.104, 5.566, 22.457], [7.672, 2.84, 15.694], [7.685, 5.533, 15.875], [8.725, 2.068, 23.936], [8.727, 9.064, 23.938], [8.0, 8.706, 16.318], [0.989, 0.317, 22.171], [6.24, 3.818, 22.172], [0.667, 9.067, 23.983], [3.742, 7.345, 19.764], [10.021, 0.316, 23.564], [4.858, 5.527, 20.183], [10.09, 5.456, 19.854], [2.105, 9.066, 22.457], [10.21, 7.403, 18.217], [8.726, 5.568, 23.939], [2.233, 7.288, 18.393], [8.876, 3.664, 19.853], [7.609, 2.028, 20.328], [4.826, 9.295, 19.559], [4.778, 2.005, 19.419], [0.637, 6.848, 12.687], [1.018, 5.611, 18.466], [3.703, 0.372, 19.913], [8.768, 7.311, 21.979], [3.475, 9.064, 23.93], [8.769, 0.312, 21.98], [0.666, 2.067, 23.984], [7.764, 10.387, 15.416], [2.389, 9.002, 20.353], [1.022, 1.938, 18.71], [6.241, 0.319, 22.171], [3.515, 3.814, 21.973], [0.987, 3.816, 22.169], [4.768, 7.316, 23.558], [2.326, 0.264, 18.495], [7.357, 9.067, 22.464], [2.103, 2.067, 22.456], [5.118, 7.178, 18.23], [5.914, 2.067, 23.985], [7.59, 5.587, 20.378], [10.08, 3.322, 18.141], [10.111, 9.011, 20.188], [4.768, 0.315, 23.557], [10.021, 3.816, 23.563], [6.258, 5.549, 18.738], [10.133, 2.009, 20.228], [0.99, 7.316, 22.17], [6.242, 7.318, 22.173], [3.66, 3.87, 19.727], [4.768, 3.816, 23.558], [5.915, 5.566, 23.986], [7.597, 9.018, 20.161], [8.997, 6.905, 16.58], [2.34, 5.518, 20.229], [7.355, 2.068, 22.463], [3.473, 2.064, 23.927], [3.475, 5.568, 23.928], [0.668, 5.565, 23.983], [10.02, 7.316, 23.563], [0.83, 9.136, 16.64], [8.965, 7.288, 19.922], [3.517, 7.312, 21.972], [2.231, 3.887, 18.165], [7.542, 9.842, 13.551], [8.766, 3.815, 21.98], [7.356, 5.567, 22.465], [5.915, 9.069, 23.985], [1.016, 9.087, 18.755], [7.708, 7.032, 18.283], [9.751, 5.441, 11.111], [6.204, 2.292, 17.808], [0.057, 5.395, 16.573], [4.887, 4.807, 14.583], [1.076, 10.474, 15.527], [7.453, 0.45, 18.062], [3.553, 4.105, 16.043], [9.876, 2.793, 16.128], [2.119, 5.67, 15.07], [9.613, 0.718, 15.353], [7.464, 3.9, 18.398], [0.784, 9.479, 13.855], [5.751, 10.494, 15.837], [6.488, 8.928, 18.241], [2.367, 2.18, 20.305], [0.488, 5.69, 14.385], [2.621, 3.086, 14.369], [9.936, 7.164, 14.824], [4.578, 1.911, 10.437], [5.41, 5.674, 11.965], [4.494, 2.136, 16.289], [4.861, 4.236, 17.938]]}, "structure_after_r2SCAN": {"cell_angstrom": [10.5, 10.5, 29.0], "elements": "O O O Si O O Si O O Si Si Si O O Si Si O Si O Si O Si Si Si O O Si O Si O O O Si Si O O Si O O Si O O Si O O O O O O O O O O Si O Si Si O O Si O O O O O O O O Si O O O O Hf Hf O O O O O O O O Hf Hf O O Hf O O O Hf O O O O Hf Hf O O O O Hf O Hf O O O Hf O Hf Hf O O O O O Hf Hf Hf O O O Hf Hf O O Hf O Hf O O O Hf O Hf O O O O Hf O Hf O Lu Lu O O Nb O Lu Lu O O O O O Lu O Nb O O Lu O O O", "tags": "0110111100111100010000100000110111010111101111010000110011100111100010102121122122212112121111111122221112222122121112211221221112222211211222111111111111111111111111", "positions_angstrom": [[9.99, 1.163, 5.211], [4.134, 0.856, 13.391], [1.075, 1.368, 16.259], [6.334, 0.602, 7.001], [0.434, 5.64, 9.498], [6.901, 7.537, 11.941], [5.414, 4.387, 12.963], [1.206, 9.072, 11.303], [8.33, 4.993, 7.704], [7.31, 4.896, 8.968], [-0.004, 1.625, 9.08], [4.197, 8.861, 9.539], [10.408, 8.522, 9.15], [6.979, 3.974, 13.144], [10.016, 8.405, 7.592], [2.273, 7.023, 6.821], [2.165, 5.665, 5.923], [7.907, 8.794, 12.014], [5.89, 4.426, 8.288], [10.462, 2.546, 6.001], [2.137, 4.033, 7.993], [7.879, 7.685, 5.778], [3.367, 2.231, 13.007], [8.198, 4.75, 6.087], [9.816, 9.944, 7.091], [5.176, 10.099, 6.449], [4.969, 8.501, 6.671], [7.59, 0.715, 5.983], [4.256, 0.417, 14.994], [9.362, 8.012, 11.868], [8.616, 7.689, 7.216], [2.875, 10.09, 15.218], [7.773, 3.785, 14.538], [0.411, 8.24, 12.444], [2.608, 6.528, 8.346], [8.197, 4.378, 10.19], [9.007, 10.452, 5.766], [0.606, 4.209, 12.203], [2.472, 2.128, 11.603], [7.572, 0.565, 9.796], [4.621, 7.777, 10.677], [3.49, 7.952, 6.227], [5.868, 6.772, 10.954], [7.699, 9.772, 10.751], [9.041, 1.159, 9.528], [10.119, -0.246, 18.04], [8.546, 9.016, 5.014], [9.401, 3.774, 14.117], [6.987, 0.029, 8.366], [0.841, 7.789, 6.871], [8.214, 6.169, 5.244], [1.482, 3.083, 5.64], [4.492, 10.399, 9.933], [1.521, 3.41, 11.13], [6.249, 7.796, 5.933], [5.566, 3.624, 6.889], [1.919, 5.236, 9.08], [6.702, 6.322, 9.627], [1.049, 0.411, 9.296], [2.477, 4.132, 6.408], [10.492, 2.224, 7.583], [6.622, 1.732, 10.345], [2.578, 4.446, 10.39], [2.615, 8.883, 9.16], [4.62, 3.073, 12.267], [5.664, 2.043, 7.201], [4.088, 3.887, 6.26], [4.992, 8.235, 8.26], [1.196, 9.357, 9.731], [6.736, 4.058, 5.84], [0.493, 2.803, 10.064], [9.41, 3.754, 5.657], [3.302, -0.252, 21.596], [8.618, -0.19, 19.437], [1.889, 5.004, 22.08], [7.583, 2.358, 15.349], [7.568, 5.026, 15.571], [8.51, 1.506, 23.56], [8.512, 8.502, 23.561], [7.85, 8.221, 16.005], [0.774, -0.245, 21.795], [6.025, 3.256, 21.796], [0.452, 8.505, 23.607], [3.563, 6.8, 19.394], [9.806, -0.246, 23.188], [4.671, 4.996, 19.824], [9.892, 4.956, 19.584], [1.89, 8.504, 22.081], [10.052, 6.817, 17.857], [8.511, 5.006, 23.563], [2.064, 6.708, 18.055], [8.709, 3.141, 19.513], [7.404, 1.467, 19.925], [4.628, 8.741, 19.157], [4.587, 1.441, 19.027], [0.862, 6.682, 12.541], [0.815, 5.011, 18.168], [3.521, -0.186, 19.542], [8.553, 6.749, 21.603], [3.26, 8.502, 23.554], [8.554, -0.25, 21.604], [0.452, 1.505, 23.608], [7.702, 10.036, 15.308], [2.204, 8.452, 19.982], [0.862, 1.383, 18.379], [6.026, -0.243, 21.795], [3.301, 3.252, 21.597], [0.773, 3.254, 21.792], [4.554, 6.754, 23.182], [2.153, -0.299, 18.116], [7.142, 8.506, 22.088], [1.888, 1.506, 22.08], [4.949, 6.621, 17.863], [5.7, 1.505, 23.609], [7.39, 5.042, 20.013], [10.082, 2.991, 17.917], [9.91, 8.466, 19.8], [4.553, -0.246, 23.181], [9.806, 3.254, 23.186], [6.114, 5.019, 18.385], [9.917, 1.45, 19.845], [0.775, 6.754, 21.794], [6.027, 6.756, 21.797], [3.509, 3.327, 19.38], [4.554, 3.254, 23.181], [5.7, 5.004, 23.609], [7.387, 8.49, 19.773], [8.85, 6.435, 16.183], [2.128, 4.935, 19.888], [7.14, 1.506, 22.087], [3.259, 1.503, 23.551], [3.26, 5.006, 23.552], [0.453, 5.003, 23.607], [9.806, 6.754, 23.186], [0.74, 8.568, 16.301], [8.782, 6.748, 19.554], [3.303, 6.75, 21.596], [2.17, 3.424, 17.798], [7.78, 9.59, 13.384], [8.551, 3.253, 21.604], [7.141, 5.005, 22.089], [5.7, 8.507, 23.608], [0.849, 8.504, 18.389], [7.544, 6.496, 17.911], [9.682, 5.604, 11.079], [6.048, 1.787, 17.443], [-0.046, 4.851, 16.161], [4.769, 4.594, 14.388], [0.943, 10.074, 15.37], [7.314, -0.077, 17.594], [3.433, 3.774, 15.811], [9.802, 2.494, 15.856], [2.08, 5.416, 14.881], [9.537, 0.343, 15.271], [7.362, 3.371, 18.026], [0.538, 9.243, 13.689], [5.627, 10.126, 15.371], [6.316, 8.352, 17.858], [2.187, 1.625, 19.938], [0.498, 5.261, 14.109], [2.446, 2.839, 14.121], [9.722, 6.625, 14.403], [4.647, 1.877, 10.297], [5.313, 5.5, 11.792], [4.38, 1.761, 15.9], [4.769, 3.689, 17.625]]}, "run_times": ["melt and quench of 2 cells with the learned potential PET-MAD, 64 runs (166 atoms): 3,004 to 6,030 s each on 4 vCPUs (AMD EPYC).", "r²SCAN relaxation, 127 runs (166 atoms): 113 to 1,209 s each on 16 vCPUs (AMD EPYC, Intel Xeon).", "HSE06 single point, 4 runs (166 atoms): 428 to 587 s each on 16 vCPUs (AMD EPYC)."]}